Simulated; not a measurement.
{"formula": "Ba2TmInSe5", "space_group": "Cmc2_1", "property": "band gap under pressure", "method": {"name": "r²SCAN+rVV10, from cells of slightly less and more volume with the shape and atoms relaxed, at 0 K", "program": "our DFT code", "known_error": "In our tests of r²SCAN on nine mostly stiff crystals without moments, the gap's dE/d ln V was on average 1.0 eV from the measured one and its dE/dP 7 meV per GPa, though a soft crystal's error per GPa can be many times that; none of those tests used our PAW files with 4f in the core."}, "notes": ["With 4f held in the core, the band edges are those of the other electrons, and the real crystal may have a 4f level between them.", "The remaining notes are on the crystal's structure and ground state.", "Tm is calculated as trivalent, with its 4f electrons held in the core, so their moment and levels are left out. Its PAW file is pslibrary's, regenerated with an added f projector that was set by agreement with VASP.", "Tm's empty 4f level may really lie below the conduction band, and narrow the gap.", "The gap in r²SCAN+rVV10 is typically 20 to 30% too narrow, by our tests."], "caution": "Some of these results are doubtful; see the notes after them.", "values": {"gap_slope_with_pressure_meV_per_GPa": -18.5, "gap_slope_with_log_volume_eV": 0.75, "least_direct_gap_slope_with_log_volume_eV": 0.75, "hydrostatic_bulk_modulus_GPa": 40.3}, "structure": {"cell": {"a": 4.24, "b": 18.746, "c": 13.303}, "sites": [["Ba", "4a", 0, 0.1178, 0], ["Ba", "4a", 0, 0.1334, 0.3689], ["Tm", "4a", 0, 0.2108, 0.6641], ["In", "4a", 0, 0.4478, 0.2445], ["Se", "4a", 0, 0.0515, 0.6304], ["Se", "4a", 0, 0.2911, 0.0268], ["Se", "4a", 0, 0.3119, 0.3108], ["Se", "4a", 0, 0.3551, 0.6816], ["Se", "4a", 0, 0.495, 0.9158]], "relaxed_in": "r²SCAN+rVV10", "starting_structure": "a calculated one from the Open Quantum Materials Database"}, "ground_state": {"method": "r²SCAN+rVV10", "program": "our DFT code", "energy_above_hull_meV_per_atom": 0, "band_gap_eV": 1.63, "magnetic_order_without_4f_moments": "none"}, "notes_on_the_results": {"notes": ["With 2% less and more volume (steps of 0.02 in ln V), and the shape and atoms relaxed, the pressure changes by +0.84 and −0.77 GPa, which is a bulk modulus of 40.3 GPa. Each 1% of volume changes a by 0.21%, b by 0.48% and c by 0.31%.", "The r²SCAN+rVV10 gap changes by −15 meV when squeezed and by +15 meV when stretched, so dE/d ln V is 0.75 eV and dE/dP is −18.5 meV per GPa.", "The gap stays direct, so the least direct gap has nearly the same slope.", "A slope of under 1 eV in the volume is within the method's error, so even its sign is unsure."]}, "run_times": {"this_property": ["Our DFT code, r²SCAN+rVV10 relaxation in a fixed cell, 6 runs (18 atoms, 80 k-points): from 40 s (3 steps) to 91 s (6 steps) on 16 vCPUs (AMD EPYC), summing to 5.8 min.", "Our DFT code, r²SCAN+rVV10 single point with band energies, 3 runs (18 atoms, 20 k-points, bands at 21 k-points): 15 to 18 s each on 16 vCPUs (AMD EPYC), summing to 48 s.", "Together these used 1.8 vCPU-hours."]}}